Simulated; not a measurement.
{"formula": "YInI4", "space_group": "C2/m", "property": "effective masses", "method": {"name": "r²SCAN+rVV10 without spin–orbit coupling or phonons, as the bare bands' conductivity masses, averaged over each edge's carriers at 300 K", "program": "The DFT code and BoltzTraP2 26.3.1", "known_error": "In our tests against HSE06 with spin–orbit coupling, r²SCAN's mean masses were 8% off for the electrons of 12 semiconductors and 13% off for the holes of nine, which were mostly too light."}, "notes": ["The layers lie in the bc plane.", "A carrier's mass is the harmonic mean over directions.", "The distance to the next band is the least at one k-point, among the states within 0.1 eV of the edge.", "Spin–orbit coupling on its heavy atoms can change the masses markedly.", "Values are capped at 50 mₑ. A heavier mass is only rough, and the interpolation's noise can make it far too light.", "Coordinates of k are in the reciprocal axes of the conventional cell.", "The remaining notes are on the crystal's structure and ground state.", "The gap of a halide in r²SCAN+rVV10 is typically 25 to 35% too narrow, by our tests."], "caution": "Some of these results are doubtful; see the notes after them.", "structure": {"cell": {"a": 13.923, "b": 4.41, "c": 8.517, "beta": 103.29}, "sites": [["Y", "2a", 0, 0, 0], ["In", "2d", 0, 0.5, 0.5], ["I", "4i", 0.1336, 0, 0.3287], ["I", "4i", 0.3743, 0, 0.1029]], "relaxed_in": "r²SCAN+rVV10", "starting_structure": "a calculated one from the Alexandria database"}, "values": {"electron_mass_mₑ": 0.85, "electron_masses_by_direction_mₑ": {"along b": 0.35, "along a": 1.5, "normal to the ab plane": "over 50"}, "electron_mass_within_layers_mₑ": 0.69, "electron_density_of_states_mass_mₑ": 2.3, "effective_density_of_conduction_states_at_300_K_per_cm3": 8.9e+19, "conduction_bottom_at": "zone-boundary point k = (1, 0, −0.5)", "distance_to_the_next_conduction_band_eV": 1.19, "hole_mass_mₑ": 0.62, "hole_masses_by_direction_mₑ": {"at 7° from c": 0.29, "along b": 1.2, "at 7° from the normal to the bc plane": 1.9}, "hole_mass_within_layers_mₑ": 0.47, "hole_density_of_states_mass_mₑ": 0.82, "effective_density_of_valence_states_at_300_K_per_cm3": 1.8e+19, "valence_top_at": "zone-boundary point k = (0, 0, 0.5)", "distance_to_the_next_valence_band_eV": 1.16}, "ground_state": {"method": "r²SCAN+rVV10", "program": "dft", "energy_above_hull_meV_per_atom": 45, "magnetic_order": "none"}, "notes_on_the_results": {"notes": ["Electrons, whose edge lies at the zone-boundary point k = (1, 0, −0.5): 0.35 mₑ along b, 1.51 along a and 430 normal to the ab plane, with a harmonic mean of 0.85. Within the layers the mass runs from 0.35 mₑ along b to 25.9 along c, with a harmonic mean of 0.69. Their density-of-states mass, with all bands and valleys, is 2.33 mₑ. At the edge's own wavevector, the next band lies 1.32 eV higher. Among the states within 0.1 eV of the edge, that vertical distance falls to about 1.19 eV.", "HSE06 puts the conduction bottom at zone-boundary point k = (1, 0, 0), so the electrons' masses may differ from these."]}, "run_times": {"this_property": ["r²SCAN+rVV10 single point with band energies, 2 runs (6 atoms, 36 k-points): 18 s (bands at 64 k-points) and 30 s (bands at 87 k-points) on 4 vCPUs (Intel Xeon).", "r²SCAN+rVV10 single point with band energies, 4 runs (6 atoms, 36 k-points): from 11 s (bands at 253 k-points) to 14 s (bands at 284 k-points) on 16 vCPUs (Intel Xeon), summing to 50 s.", "BoltzTraP2, band interpolation and Boltzmann transport (6 atoms, 2 bands, 648 irreducible k-points): 35 s on 4 vCPUs (AMD EPYC).", "Together these used 19 vCPU-minutes."]}}